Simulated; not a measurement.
{"formula": "Rb3ZrS3", "space_group": "C2/m", "property": "orbital make-up of the electronic states", "method": {"name": "r²SCAN+rVV10, with Löwdin's projections of the states", "program": "our DFT code", "known_error": "In our tests on 61 crystals, our DFT code and VASP agreed within 0.05 eV on a centre and 1 point on a share nine times in ten, but another choice of orbitals often changes a share by 10 to 60% of itself, and typically moves a centre by 0.1 eV, or by 0.3 for an early metal's d and 0.7 for a metal's p."}, "notes": ["Our DFT code projects the states on free atoms' orbitals, made orthogonal by Löwdin's method, and our own script averages over energy, so counts and shares are approximate.", "A shell's centre is the mean energy of the middle 80% of its filled states, over all its element's atoms, and its marks are the means around their 10% and 90% points. Its count includes its share of the bonds, so a formally empty shell has one too.", "Energies are from the valence-band top, and states are counted down to −17 eV. A shell may have gaps between its marks, so its centre is a mean and needn't be a level. Weight in a distant band can pull a mark far out, and the centre too.", "The shares of the highest filled and the lowest empty state are means over any states that are degenerate with them. Those within 0.3 eV can differ, since a flatter band nearby can outweigh that state.", "These states are calculated without spin–orbit coupling, which would split Rb 4p."], "caution": "Some of these results are doubtful; see the notes after them.", "values": {"filled_shells": {"Rb 4p": {"electrons_per_atom": 6.0, "centre_eV": -12.9, "lower_mark_eV": -13.5, "upper_mark_eV": -12.5}, "Zr 4d": {"electrons_per_atom": 3.0, "centre_eV": null, "lower_mark_eV": null, "upper_mark_eV": -0.1}, "S 3p": {"electrons_per_atom": 5.0, "centre_eV": -3.82, "lower_mark_eV": -4.7, "upper_mark_eV": -3.1}}, "shares_within_0.3_eV_of_the_valence_band_top_percent": {"Zr 4d": 74, "S 3p": 6, "the rest": 20}, "shares_within_0.3_eV_of_the_conduction_band_bottom_percent": {"Zr 4d": 40, "S 3p": 11, "the rest": 49}, "shares_of_the_highest_filled_state_percent": {"Zr 4d": 80, "S 3p": 7, "the rest": 13}, "shares_of_the_lowest_empty_state_percent": {"Zr 4d": 27, "S 3p": 5, "the rest": 68}}, "structure": {"cell": {"a": 8.938, "b": 13.39, "c": 7.955, "beta": 102.62}, "sites": [["Rb", "4g", 0, 0.1725, 0], ["Rb", "4h", 0, 0.266, 0.5], ["Rb", "4i", 0.3859, 0, 0.1462], ["Zr", "4i", 0.166, 0, 0.6386], ["S", "4i", 0.0997, 0, 0.314], ["S", "8j", 0.2056, 0.3522, 0.2249]], "relaxed_in": "r²SCAN+rVV10", "starting_structure": "a calculated one from the Open Quantum Materials Database"}, "ground_state": {"method": "r²SCAN+rVV10", "program": "our DFT code", "energy_above_hull_meV_per_atom": 45, "magnetic_order": "none"}, "notes_on_the_results": {"notes": ["Part of Zr 4d lies far down, among the s bands, which pull its lower mark down to −9.1 eV, and can pull its centre too, which comes out at −3.44 eV, so neither is given as a value.", "The highest energy at which Rb 4p holds most of the states is −12.41 eV, and the next band begins 7.30 eV above that.", "The rest of the states lies in shells that aren't named, such as most elements' outer s, or in no orbital, as between the atoms. At the conduction-band bottom it is so large that the named shells are a poor description. Most metals' empty p shells aren't projected on, so their neighbours' counts and shares take in part of that weight.", "The remaining notes are on the crystal's structure and ground state.", "At its size, the gap in r²SCAN+rVV10 is typically 20 to 40% too narrow, by our tests, and can be under half the real one."]}, "run_times": {"this_property": ["Our DFT code, r²SCAN+rVV10 single point with density of states (14 atoms, 4×4×4 k-mesh, 448-point k-mesh for the density of states): 45 s on 16 vCPUs (Intel Xeon)."]}}